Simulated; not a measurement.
{"formula": "Ca3V2O8", "space_group": "C2/m", "property": "band gap", "method": {"name": "HSE06, without phonons or spin–orbit coupling, but for the values that name the coupling", "program": "dft", "known_error": "In our tests on 35 oxides of early transition metals to which it gave over 4 eV, HSE06's gap was always wider than the measured one, mostly an edge of absorption, by 1.0 eV on average."}, "notes": ["HSE06's band edges were sought on its k-mesh, at points where the ground state's bands lie at or near their edges, and where its own levels pointed to a narrower gap. So a place that symmetry doesn't fix is usually taken from those bands, and is only rough.", "Coordinates of k are in the reciprocal axes of the conventional cell."], "structure": {"cell": {"a": 9.819, "b": 5.498, "c": 6.838, "beta": 114.37}, "sites": [["Ca", "2a", 0, 0, 0], ["Ca", "4i", 0.1763, 0, 0.5851], ["V", "4i", 0.3943, 0, 0.2079], ["O", "4i", 0.2577, 0, 0.3055], ["O", "4i", 0.3177, 0, 0.9387], ["O", "8j", -0.0013, 0.2407, 0.2947]], "relaxed_in": "r²SCAN", "starting_structure": "a calculated one from the Materials Project"}, "values": {"band_gap_eV": 5.09, "gap_type": "indirect", "valence_top_at": "near k = (0.41, 0, −0.53)", "conduction_bottom_at": "zone-boundary point k = (0.5, 0.5, 0)", "least_direct_gap_eV": 5.25, "least_direct_gap_at": "near k = (0.75, 0, −0.53)", "band_gap_with_spin_orbit_eV": 5.09}, "measured": ["Measured on Ca3V2O8 (R3c): band gap 3.55 eV (powder, UV-vis diffuse reflectance).", "Measured on Ca3V2O8 (R3c): optical gap 3.55 eV (powder, UV-vis diffuse reflectance onset).", "Measured on Ca3(VO4)2 (R3c): optical gap 3.5 eV (fundamental absorption boundary, optical absorption)."], "ground_state": {"method": "r²SCAN", "program": "dft", "energy_above_hull_meV_per_atom": 0, "band_gap_eV": 3.88, "magnetic_order": "none"}, "notes_on_the_results": {"notes": ["Spin–orbit coupling doesn't change the gap in r²SCAN on this structure, and so is taken not to change HSE06's."]}, "run_times": {"this_property": ["HSE06 single point with band energies (13 atoms, 30 k-points, bands at 5 k-points): 49 s on 16 vCPUs (AMD EPYC).", "r²SCAN+SOC single point with band energies (13 atoms, 60 k-points, with a search for the band edges): 2.4 min on 16 vCPUs (AMD EPYC).", "Together these used 52 vCPU-minutes.", "Of these, the runs added for a study of the band edges with spin–orbit coupling used 39 vCPU-minutes."]}}